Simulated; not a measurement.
{"formula": "InSb", "space_group": "F-43m", "property": "Seebeck coefficient against doping and temperature", "of": {"carriers": "electrons"}, "method": {"name": "Boltzmann equation at a constant relaxation time, on HSE06's bands with spin–orbit coupling, as our own script fitted them to its levels and r²SCAN's", "program": "The DFT code and BoltzTraP2 26.3.1", "known_error": "In our tests on five undoped semimetals at 300 K, it had the wrong sign in two, and missed the measured coefficients by 8 to 79 μV/K, while it gave another, Fe₂VAl, a false gap of about 1 eV. In our tests on 16 doped crystals with gaps under 1 eV in r²SCAN, it missed 66 measured coefficients by 20 μV/K in the median, and nine in ten by under 70."}, "notes": ["BoltzTraP2 interpolated the bands from 75 k-points that symmetry leaves distinct, and misses further points near the edges by about 3 meV.", "The undoped values hang on the gap, and the coefficient above all on the assumption that electrons and holes have the same relaxation time. At 300 K they hold only for a perfect crystal, since a real one's defects can outnumber so few carriers.", "Each mass is that of one parabolic band with as many electrons and the same conductivity or Seebeck coefficient. Those are of the electrons alone, and count the undoped crystal's own among them.", "While one sign of carrier conducts, the coefficient depends on how the relaxation time changes with energy, and not on its length. The second set of values has scattering in proportion to the density of states, which in doped crystals missed measurements by more, nearly always falling short, and sometimes had the wrong sign.", "Doping only moves the Fermi level in the static crystal's bands, which is crude at 10²¹ per cm³. Phonon drag and polarons are left out, and whether the crystal can be so doped or so heated isn't calculated.", "The remaining notes are on the crystal's structure and ground state.", "With spin–orbit coupling a gap in r²SCAN+rVV10 is usually too narrow, so it needn't be nearer the real one than the gap without."], "caution": "Some of these results are doubtful; see the notes after them.", "values": {"net_doping_per_cm3": [1e+18, 1e+19, 1e+20, 1e+21], "seebeck_coefficient_microvolt_per_K": {"300 K": [-62, -31, null, null], "600 K": [-111, -65, null, null], "900 K": [-107, -115, null, null]}, "seebeck_coefficient_with_scattering_by_density_of_states_microvolt_per_K": {"300 K": [1, 1, null, null], "600 K": [-26, 4, null, null], "900 K": [-36, 4, null, null]}, "conductivity_over_relaxation_time_1e18_per_ohm_m_s": {"300 K": [0.85, 3.9, null, null], "600 K": [0.83, 3.8, null, null], "900 K": [1.2, 3.5, null, null]}, "undoped_seebeck_coefficient_microvolt_per_K": {"300 K": -164, "600 K": -101, "900 K": -88}, "undoped_seebeck_coefficient_with_scattering_by_density_of_states_microvolt_per_K": {"300 K": -154, "600 K": -69, "900 K": -48}, "undoped_conductivity_over_relaxation_time_1e18_per_ohm_m_s": {"300 K": 0.083, "600 K": 0.47, "900 K": 1.1}, "undoped_carriers_of_each_sign_per_cm3": {"300 K": 5.1e+16, "600 K": 4.9e+17, "900 K": 1.7e+18}, "fermi_level_above_the_conduction_band_bottom_eV": {"300 K": [0.17, 0.43, null, null], "600 K": [0.15, 0.41, null, null], "900 K": [0.17, 0.37, null, null]}, "conductivity_mass_in_electron_masses": {"300 K": [0.033, 0.072, null, null], "600 K": [0.039, 0.075, null, null], "900 K": [0.053, 0.081, null, null]}, "seebeck_mass_in_electron_masses": {"300 K": [0.021, 0.047, null, null], "600 K": [0.025, 0.052, null, null], "900 K": [0.035, 0.067, null, null]}, "highest_power_factor_over_relaxation_time_1e10_W_per_m_K2_s": {"300 K": 0.39, "600 K": 2.2, "900 K": 9.3}, "doping_at_that_power_factor_per_cm3": {"300 K": 2e+17, "600 K": 2e+19, "900 K": 2e+19}, "seebeck_coefficient_at_that_power_factor_microvolt_per_K": {"300 K": -116, "600 K": -64, "900 K": -122}, "with_a_coefficient_of_at_least_100_microvolt_per_K": {"highest_power_factor_over_relaxation_time_1e10_W_per_m_K2_s": {"600 K": 1.2}, "doping_at_that_power_factor_per_cm3": {"600 K": 2e+18}, "seebeck_coefficient_at_that_power_factor_microvolt_per_K": {"600 K": -100}}, "gap_of_these_bands_eV": 0.12}, "structure": {"cell": {"a": 6.522}, "sites": [["In", "4a", 0, 0, 0], ["Sb", "4c", 0.25, 0.25, 0.25]], "relaxed_in": "r²SCAN+rVV10", "starting_structure": "a measured one from the Crystallography Open Database"}, "ground_state": {"method": "r²SCAN+rVV10", "program": "dft", "energy_above_hull_meV_per_atom": 0, "magnetic_order": "none"}, "notes_on_the_results": {"notes": ["The bands are r²SCAN's, corrected by a fit to HSE06's own levels at 63 k-points. Near the edges the fit misses a point that is left out of it by about 10 meV, on average.", "The bands have a gap of 0.12 eV, against next to no gap or overlap in r²SCAN with spin–orbit coupling. A narrow gap or an overlap can change much with the method, and these results with it.", "Within 0.3 eV of their bottom, the conduction bands have minima at Γ (one valley).", "The undoped crystal's own electrons and holes change the coefficient by 10 μV/K or more up to 10¹⁸ per cm³ at 600 K and up to 10¹⁸ at 900 K, and the second set's often at heavier doping and lower temperature too. Those values hang on the gap, and on giving electrons and holes the same relaxation time.", "A null Seebeck coefficient at one doping is where the Fermi level would lie over 0.5 eV beyond the gap, which wasn't calculated.", "The highest power factor is sought among the dopings of 10¹⁷ to 10²¹ per cm³ that give the coefficient the carriers' own sign, and leave the Fermi level within 0.5 eV of the gap. At 600 and 900 K it is still rising at one of those limits. At 600 K its coefficient is under 100 μV/K in size, so the carriers' own conduction of heat would leave a poor thermoelectric.", "The remaining notes are on the crystal's structure and ground state.", "In r²SCAN+rVV10, a gap as narrow as this crystal's is often half the real one, or less."]}, "run_times": {"this_property": ["r²SCAN single point, 2 runs (2 atoms): 2 s (5×5×5 k-mesh) and 2 s (8×8×8 k-mesh) on 4 vCPUs (Intel Xeon).", "r²SCAN single point with band energies, 3 runs (2 atoms, 7×7×7 k-mesh): from 2 s (bands at 2 k-points) to 3 s (bands at 72 k-points) on 4 vCPUs (Intel Xeon), summing to 7 s.", "r²SCAN+SOC single point with band energies, 5 runs (2 atoms, 7×7×7 k-mesh): from 7 s (bands at 7 k-points) to 11 s (bands at 51 k-points) on 4 vCPUs (AMD EPYC), summing to 46 s.", "Gaussian-process model of a hybrid's correction to the bands, 4 runs: 1 s each on 4 vCPUs (AMD EPYC), summing to 4 s.", "HSE06+SOC single point with band energies, 3 runs (2 atoms, 5×5×5 k-mesh, light settings): from 39 s (bands at 5 k-points) to 2.9 min (bands at 28 k-points) on 16 vCPUs (AMD EPYC), summing to 5.9 min.", "BoltzTraP2, band interpolation and Boltzmann transport (2 atoms, 8 bands, 75 irreducible k-points): 15 s on 4 vCPUs (AMD EPYC).", "BoltzTraP2, band interpolation and search for valleys (2 atoms, 8 bands, 75 irreducible k-points): 18 s on 4 vCPUs (AMD EPYC).", "Together these used 1.7 vCPU-hours."]}}